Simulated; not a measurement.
{"material": "amorphous Ta₀.₉Al₀.₁O₂.₄ on 4H-SiC", "family": "amorphous insulators on GaN and silicon carbide", "design": {"channel": "4H-SiC", "host": "Ta", "guest": "Al", "share": 0.1, "nitrogen": 0}, "what": "one periodic stack of amorphous Ta₀.₉Al₀.₁O₂.₄ and 4H-SiC(0001), with two interfaces", "formula": "Al3Ta25C120H24O79Si120", "method": "Quenched from the melt with the learned potential PET-MAD, and partly relaxed in r²SCAN with the channel's inner planes held. The barriers use this stack's line-up, HSE06 edges for the channel, and dielectric-dependent PBE0 edges for the vibrating glass. The channel is two mirrored halves, whose backs are capped with hydrogen and face each other across a gap.", "check_against_measurements": {"summary": "Barriers for holes were compared with 18 photoemission values from three groups, mostly of simple oxides on GaN. A change of insulator within one group's values was 0.63 eV off, against 1.03 eV for predicting no change, but among the metal oxides alone it was hardly better than predicting no change. Barriers for electrons failed the same check (1.6 eV off, no better than no change), and oxynitrides, the interface's own dipole and the other properties are unchecked.", "properties": {"barrier for holes": {"bar": "missed, with an error in a change of 0.63 eV, where 0.5 was allowed and predicting no change gives 1.03", "least_change_taken_as_resolved": "0.65 eV"}}, "failed": {"barrier for electrons": "an error in a change of 1.63 eV, against a bar of 0.50 and 1.60 for predicting no change"}}, "caveats": ["The hybrid's gaps of these glasses can miss those of real films by about 2 eV either way. Silica's is 9.9 eV against a measured 8.9 (Afanas'ev and Stesmans, 2000), and MgO's barriers on GaN are 2.3 eV for holes and 0.1 for electrons, against a measured 1.2 and 2.8 (Supardan and colleagues, 2019)."], "caution": "Some of these results are doubtful; see the notes after them.", "quench_ps": 13.8, "barriers_ev": {"electrons": 0.07, "holes": 2.545}, "r2scan_gap_at_one_k_point_ev": 1.877, "largest_force_left_ev_angstrom": 0.15, "structure_from_learned_potential": {"lattice_angstrom": [[9.228, 5.328, 0.0], [-9.228, 5.328, 0.0], [0.0, 0.0, 45.276]], "sites_fractional": [["Si", 0.0027, 0.5067, 0.606], ["Si", 0.1672, 0.8377, 0.6051], ["Si", 0.0013, 0.0073, 0.6038], ["Si", 0.1668, 0.3362, 0.6046], ["Si", 0.3317, 0.6678, 0.6052], ["Si", 0.3312, 0.1648, 0.6073], ["Si", 0.4934, 0.5014, 0.6077], ["Si", 0.6702, 0.8389, 0.6061], ["Si", 0.507, 0.0043, 0.6065], ["Si", 0.6669, 0.3386, 0.6051], ["Si", 0.8364, 0.6708, 0.6073], ["Si", 0.8349, 0.1739, 0.6044], ["C", 0.1682, 0.6718, 0.5912], ["C", 0.3375, 0.0023, 0.5925], ["C", 0.1698, 0.1711, 0.591], ["C", 0.3324, 0.5024, 0.591], ["C", 0.5014, 0.8351, 0.5924], ["C", 0.4973, 0.3357, 0.5933], ["C", 0.6659, 0.668, 0.5941], ["C", 0.8329, 0.0044, 0.5908], ["C", 0.6673, 0.1719, 0.5912], ["C", 0.8339, 0.5037, 0.5917], ["C", 0.0002, 0.8378, 0.5915], ["C", 0.0017, 0.3388, 0.5915], ["Si", 0.1669, 0.6675, 0.5498], ["Si", 0.3343, 0.0004, 0.5503], ["Si", 0.1677, 0.1675, 0.5496], ["Si", 0.3333, 0.5002, 0.5497], ["Si", 0.5001, 0.8336, 0.5502], ["Si", 0.499, 0.3338, 0.5506], ["Si", 0.6663, 0.6666, 0.5508], ["Si", 0.833, 0.0005, 0.5495], ["Si", 0.6665, 0.1676, 0.5497], ["Si", 0.8335, 0.5007, 0.5501], ["Si", 0.9998, 0.8337, 0.5499], ["Si", 0.0003, 0.3344, 0.5498], ["C", 0.1667, 0.5, 0.5359], ["C", 0.3333, 0.8333, 0.5359], ["C", 0.1667, 1.0, 0.5359], ["C", 0.3333, 0.3333, 0.5359], ["C", 0.5, 0.6667, 0.5359], ["C", 0.5, 0.1667, 0.5359], ["C", 0.6667, 0.5, 0.5359], ["C", 0.8333, 0.8333, 0.5359], ["C", 0.6667, 1.0, 0.5359], ["C", 0.8333, 0.3333, 0.5359], ["C", 0.0, 0.6667, 0.5359], ["C", 0.0, 0.1667, 0.5359], ["Si", 0.1667, 0.5, 0.4941], ["Si", 0.3333, 0.8333, 0.4941], ["Si", 0.1667, 1.0, 0.4941], ["Si", 0.3333, 0.3333, 0.4941], ["Si", 0.5, 0.6667, 0.4941], ["Si", 0.5, 0.1667, 0.4941], ["Si", 0.6667, 0.5, 0.4941], ["Si", 0.8333, 0.8333, 0.4941], ["Si", 0.6667, 1.0, 0.4941], ["Si", 0.8333, 0.3333, 0.4941], ["Si", 0.0, 0.6667, 0.4941], ["Si", 0.0, 0.1667, 0.4941], ["C", 0.1667, 0.6667, 0.4801], ["C", 0.3333, 0.0, 0.4801], ["C", 0.1667, 0.1667, 0.4801], ["C", 0.3333, 0.5, 0.4801], ["C", 0.5, 0.8333, 0.4801], ["C", 0.5, 0.3333, 0.4801], ["C", 0.6667, 0.6667, 0.4801], ["C", 0.8333, 0.0, 0.4801], ["C", 0.6667, 0.1667, 0.4801], ["C", 0.8333, 0.5, 0.4801], ["C", 0.0, 0.8333, 0.4801], ["C", 0.0, 0.3333, 0.4801], ["Si", 0.1667, 0.6667, 0.4384], ["Si", 0.3333, 0.0, 0.4384], ["Si", 0.1667, 0.1667, 0.4384], ["Si", 0.3333, 0.5, 0.4384], ["Si", 0.5, 0.8333, 0.4384], ["Si", 0.5, 0.3333, 0.4384], ["Si", 0.6667, 0.6667, 0.4384], ["Si", 0.8333, 0.0, 0.4384], ["Si", 0.6667, 0.1667, 0.4384], ["Si", 0.8333, 0.5, 0.4384], ["Si", 0.0, 0.8333, 0.4384], ["Si", 0.0, 0.3333, 0.4384], ["C", 1.0, 0.5, 0.4247], ["C", 0.1667, 0.8333, 0.4247], ["C", 0.0, 0.0, 0.4247], ["C", 0.1667, 0.3333, 0.4247], ["C", 0.3333, 0.6667, 0.4247], ["C", 0.3333, 0.1667, 0.4247], ["C", 0.5, 0.5, 0.4247], ["C", 0.6667, 0.8333, 0.4247], ["C", 0.5, 1.0, 0.4247], ["C", 0.6667, 0.3333, 0.4247], ["C", 0.8333, 0.6667, 0.4247], ["C", 0.8333, 0.1667, 0.4247], ["Si", 1.0, 0.5, 0.3828], ["Si", 0.1667, 0.8333, 0.3828], ["Si", 0.0, 0.0, 0.3828], ["Si", 0.1667, 0.3333, 0.3828], ["Si", 0.3333, 0.6667, 0.3828], ["Si", 0.3333, 0.1667, 0.3828], ["Si", 0.5, 0.5, 0.3828], ["Si", 0.6667, 0.8333, 0.3828], ["Si", 0.5, 1.0, 0.3828], ["Si", 0.6667, 0.3333, 0.3828], ["Si", 0.8333, 0.6667, 0.3828], ["Si", 0.8333, 0.1667, 0.3828], ["C", 0.1667, 0.6667, 0.3689], ["C", 0.3333, 0.0, 0.3689], ["C", 0.1667, 0.1667, 0.3689], ["C", 0.3333, 0.5, 0.3689], ["C", 0.5, 0.8333, 0.3689], ["C", 0.5, 0.3333, 0.3689], ["C", 0.6667, 0.6667, 0.3689], ["C", 0.8333, 0.0, 0.3689], ["C", 0.6667, 0.1667, 0.3689], ["C", 0.8333, 0.5, 0.3689], ["C", 0.0, 0.8333, 0.3689], ["C", 0.0, 0.3333, 0.3689], ["H", 0.1667, 0.6667, 0.3453], ["H", 0.3333, 0.0, 0.3453], ["H", 0.1667, 0.1667, 0.3453], ["H", 0.3333, 0.5, 0.3453], ["H", 0.5, 0.8333, 0.3453], ["H", 0.5, 0.3333, 0.3453], ["H", 0.6667, 0.6667, 0.3453], ["H", 0.8333, 0.0, 0.3453], ["H", 0.6667, 0.1667, 0.3453], ["H", 0.8333, 0.5, 0.3453], ["H", 0.0, 0.8333, 0.3453], ["H", 0.0, 0.3333, 0.3453], ["Si", 0.0043, 0.508, 0.9997], ["Si", 0.1727, 0.8384, 0.0], ["Si", 0.002, 0.0063, 0.0002], ["Si", 0.1715, 0.34, 0.9993], ["Si", 0.333, 0.668, 0.9996], ["Si", 0.3351, 0.167, 0.9998], ["Si", 0.5002, 0.5051, 0.9993], ["Si", 0.6732, 0.8393, 0.9993], ["Si", 0.5023, 0.0046, 0.0], ["Si", 0.6708, 0.3351, 0.0004], ["Si", 0.8343, 0.669, 0.9992], ["Si", 0.8332, 0.167, 0.0007], ["C", 0.17, 0.6716, 0.0144], ["C", 0.3362, 0.0029, 0.0146], ["C", 0.1702, 0.1716, 0.0133], ["C", 0.3353, 0.5042, 0.0144], ["C", 0.5021, 0.8358, 0.0124], ["C", 0.5022, 0.3369, 0.0125], ["C", 0.668, 0.6696, 0.0133], ["C", 0.8361, 0.0036, 0.015], ["C", 0.6682, 0.1682, 0.0148], ["C", 0.8356, 0.5031, 0.0138], ["C", 0.0034, 0.8375, 0.0128], ["C", 0.0016, 0.337, 0.0126], ["Si", 0.1674, 0.6676, 0.0557], ["Si", 0.3337, 0.0002, 0.0558], ["Si", 0.1673, 0.1677, 0.0553], ["Si", 0.3337, 0.5009, 0.0556], ["Si", 0.5003, 0.8336, 0.0549], ["Si", 0.5003, 0.3341, 0.055], ["Si", 0.6666, 0.6671, 0.0551], ["Si", 0.8336, 0.0004, 0.0559], ["Si", 0.6668, 0.1667, 0.0559], ["Si", 0.8337, 0.5005, 0.0554], ["Si", 0.0006, 0.834, 0.055], ["Si", 0.0003, 0.334, 0.055], ["C", 0.1667, 0.5, 0.0694], ["C", 0.3333, 0.8333, 0.0694], ["C", 0.1667, 1.0, 0.0694], ["C", 0.3333, 0.3333, 0.0694], ["C", 0.5, 0.6667, 0.0694], ["C", 0.5, 0.1667, 0.0694], ["C", 0.6667, 0.5, 0.0694], ["C", 0.8333, 0.8333, 0.0694], ["C", 0.6667, 1.0, 0.0694], ["C", 0.8333, 0.3333, 0.0694], ["C", 0.0, 0.6667, 0.0694], ["C", 0.0, 0.1667, 0.0694], ["Si", 0.1667, 0.5, 0.1112], ["Si", 0.3333, 0.8333, 0.1112], ["Si", 0.1667, 1.0, 0.1112], ["Si", 0.3333, 0.3333, 0.1112], ["Si", 0.5, 0.6667, 0.1112], ["Si", 0.5, 0.1667, 0.1112], ["Si", 0.6667, 0.5, 0.1112], ["Si", 0.8333, 0.8333, 0.1112], ["Si", 0.6667, 1.0, 0.1112], ["Si", 0.8333, 0.3333, 0.1112], ["Si", 0.0, 0.6667, 0.1112], ["Si", 0.0, 0.1667, 0.1112], ["C", 0.1667, 0.6667, 0.1252], ["C", 0.3333, 0.0, 0.1252], ["C", 0.1667, 0.1667, 0.1252], ["C", 0.3333, 0.5, 0.1252], ["C", 0.5, 0.8333, 0.1252], ["C", 0.5, 0.3333, 0.1252], ["C", 0.6667, 0.6667, 0.1252], ["C", 0.8333, 0.0, 0.1252], ["C", 0.6667, 0.1667, 0.1252], ["C", 0.8333, 0.5, 0.1252], ["C", 0.0, 0.8333, 0.1252], ["C", 0.0, 0.3333, 0.1252], ["Si", 0.1667, 0.6667, 0.1668], ["Si", 0.3333, 0.0, 0.1668], ["Si", 0.1667, 0.1667, 0.1668], ["Si", 0.3333, 0.5, 0.1668], ["Si", 0.5, 0.8333, 0.1668], ["Si", 0.5, 0.3333, 0.1668], ["Si", 0.6667, 0.6667, 0.1668], ["Si", 0.8333, 0.0, 0.1668], ["Si", 0.6667, 0.1667, 0.1668], ["Si", 0.8333, 0.5, 0.1668], ["Si", 0.0, 0.8333, 0.1668], ["Si", 0.0, 0.3333, 0.1668], ["C", 1.0, 0.5, 0.1806], ["C", 0.1667, 0.8333, 0.1806], ["C", 0.0, 0.0, 0.1806], ["C", 0.1667, 0.3333, 0.1806], ["C", 0.3333, 0.6667, 0.1806], ["C", 0.3333, 0.1667, 0.1806], ["C", 0.5, 0.5, 0.1806], ["C", 0.6667, 0.8333, 0.1806], ["C", 0.5, 1.0, 0.1806], ["C", 0.6667, 0.3333, 0.1806], ["C", 0.8333, 0.6667, 0.1806], ["C", 0.8333, 0.1667, 0.1806], ["Si", 1.0, 0.5, 0.2224], ["Si", 0.1667, 0.8333, 0.2224], ["Si", 0.0, 0.0, 0.2224], ["Si", 0.1667, 0.3333, 0.2224], ["Si", 0.3333, 0.6667, 0.2224], ["Si", 0.3333, 0.1667, 0.2224], ["Si", 0.5, 0.5, 0.2224], ["Si", 0.6667, 0.8333, 0.2224], ["Si", 0.5, 1.0, 0.2224], ["Si", 0.6667, 0.3333, 0.2224], ["Si", 0.8333, 0.6667, 0.2224], ["Si", 0.8333, 0.1667, 0.2224], ["C", 0.1667, 0.6667, 0.2364], ["C", 0.3333, 0.0, 0.2364], ["C", 0.1667, 0.1667, 0.2364], ["C", 0.3333, 0.5, 0.2364], ["C", 0.5, 0.8333, 0.2364], ["C", 0.5, 0.3333, 0.2364], ["C", 0.6667, 0.6667, 0.2364], ["C", 0.8333, 0.0, 0.2364], ["C", 0.6667, 0.1667, 0.2364], ["C", 0.8333, 0.5, 0.2364], ["C", 0.0, 0.8333, 0.2364], ["C", 0.0, 0.3333, 0.2364], ["H", 0.1667, 0.6667, 0.26], ["H", 0.3333, 0.0, 0.26], ["H", 0.1667, 0.1667, 0.26], ["H", 0.3333, 0.5, 0.26], ["H", 0.5, 0.8333, 0.26], ["H", 0.5, 0.3333, 0.26], ["H", 0.6667, 0.6667, 0.26], ["H", 0.8333, 0.0, 0.26], ["H", 0.6667, 0.1667, 0.26], ["H", 0.8333, 0.5, 0.26], ["H", 0.0, 0.8333, 0.26], ["H", 0.0, 0.3333, 0.26], ["Ta", 0.5123, 0.7147, 0.8233], ["O", 0.0066, 0.0327, 0.6392], ["O", 0.1356, 0.3264, 0.8665], ["O", 0.1568, 0.837, 0.6417], ["O", 0.4732, 0.6747, 0.9136], ["Ta", 0.6905, 0.3597, 0.6824], ["O", 0.6754, 0.0009, 0.9172], ["O", 0.8309, 0.6649, 0.9641], ["O", 0.8036, 0.2734, 0.7991], ["Ta", 0.2198, 0.4131, 0.7836], ["O", 0.6805, 0.3196, 0.9646], ["O", 0.2355, 0.6033, 0.6978], ["O", 0.6753, 0.1858, 0.6949], ["O", 0.0211, 0.6972, 0.9158], ["Ta", 0.699, 0.0172, 0.6663], ["O", 0.51, 0.1508, 0.916], ["O", 0.0321, 0.2549, 0.7665], ["O", 0.654, 0.3998, 0.8476], ["O", 0.5617, 0.3887, 0.7072], ["O", 0.3352, 0.2194, 0.857], ["O", 0.3756, 0.6101, 0.7945], ["O", 0.0732, 0.5463, 0.7508], ["O", 0.662, 0.3418, 0.6419], ["Ta", 0.3216, 0.5131, 0.6696], ["O", 0.5435, 0.1559, 0.8152], ["O", 0.8166, 0.1519, 0.9643], ["O", 0.8272, 0.2016, 0.8597], ["O", 0.0117, 0.5265, 0.6413], ["O", 0.3161, 0.6549, 0.9631], ["Ta", 0.6565, 0.0852, 0.8338], ["Ta", 0.8785, 0.765, 0.7725], ["Ta", 0.331, 0.018, 0.9335], ["O", 0.1901, 0.3607, 0.9637], ["Ta", 0.4964, 0.0104, 0.7197], ["O", 0.3089, 0.3454, 0.9105], ["Ta", 0.8138, 0.5403, 0.8681], ["O", 0.0165, 0.7733, 0.7494], ["O", 0.1679, 0.3388, 0.6414], ["Al", 0.9915, 0.6578, 0.6614], ["O", 0.2788, 0.3182, 0.8077], ["Al", 0.8579, 0.691, 0.9271], ["O", 0.3152, 0.1415, 0.6429], ["Al", 0.2361, 0.9884, 0.6676], ["O", 0.5427, 0.0119, 0.8668], ["O", 0.8936, 0.6064, 0.7975], ["Ta", 0.8489, 0.994, 0.9356], ["O", 0.0928, 0.4659, 0.8046], ["Ta", 0.9405, 0.4725, 0.7832], ["O", 0.6789, 0.0859, 0.757], ["Ta", 0.5261, 0.8371, 0.8889], ["Ta", 0.4683, 0.3533, 0.8286], ["O", 0.8873, 0.0906, 0.6888], ["O", 0.7017, 0.7524, 0.8102], ["O", 0.8301, 0.0486, 0.8148], ["O", 0.5559, 0.9064, 0.8128], ["Ta", 0.3372, 0.4944, 0.9356], ["Ta", 0.0722, 0.159, 0.6728], ["O", 0.024, 0.5392, 0.9643], ["Ta", 0.1817, 0.1859, 0.8831], ["O", 0.5403, 0.0108, 0.6424], ["O", 0.8673, 0.5115, 0.6891], ["Ta", 0.8467, 0.0925, 0.7737], ["Ta", 0.6786, 0.1827, 0.9371], ["O", 0.5046, 0.0225, 0.9639], ["O", 0.6892, 0.6404, 0.7503], ["O", 0.4867, 0.6035, 0.6984], ["O", 0.1958, 0.8453, 0.9633], ["O", 0.4823, 0.5097, 0.9632], ["O", 0.6836, 0.8554, 0.8631], ["O", 0.8711, 0.7274, 0.8555], ["O", 0.9789, 0.894, 0.8056], ["O", 0.3422, 0.8412, 0.7385], ["O", 0.8509, 0.8456, 0.9158], ["O", 0.1366, 0.0467, 0.6898], ["O", 0.7409, 0.5413, 0.9044], ["O", 0.993, 0.02, 0.9644], ["O", 0.0189, 0.0314, 0.8614], ["O", 0.8318, 0.1767, 0.6404], ["O", 0.985, 0.1652, 0.9099], ["O", 0.4627, 0.4963, 0.6439], ["Ta", 0.6197, 0.2461, 0.7754], ["O", 0.8533, 0.6735, 0.6429], ["O", 0.8552, 0.936, 0.7595], ["Ta", 0.8668, 0.8912, 0.8382], ["O", 0.3253, 0.6503, 0.6414], ["O", 0.4054, 0.7208, 0.8576], ["O", 0.2146, 0.3398, 0.6925], ["O", 0.3299, 0.1437, 0.9641], ["Ta", 0.1682, 0.6961, 0.7218], ["Ta", 0.9741, 0.3244, 0.8845], ["O", 0.3787, 0.0101, 0.691], ["O", 0.6851, 0.8651, 0.6427], ["O", 0.6994, 0.8602, 0.964], ["Ta", 0.1577, 0.6654, 0.9342], ["O", 0.7764, 0.3961, 0.7547], ["O", 0.5444, 0.3677, 0.7887], ["O", 0.9594, 0.4901, 0.8687], ["O", 0.4824, 0.1487, 0.7461], ["O", 0.3336, 0.843, 0.9158], ["O", 0.35, 0.4393, 0.7503], ["Ta", 0.5235, 0.5163, 0.7293], ["O", 0.4934, 0.5269, 0.8399], ["O", 0.8372, 0.3131, 0.9153], ["O", 0.1645, 0.5107, 0.9146], ["O", 0.5882, 0.9171, 0.7008], ["O", 0.0974, 0.7654, 0.6925], ["O", 0.2079, 0.0488, 0.909]]}, "structure_after_r2scan": {"lattice_angstrom": [[9.228, 5.328, 0.0], [-9.228, 5.328, 0.0], [0.0, 0.0, 45.276]], "sites_fractional": [["Si", 0.0017, 0.5038, 0.6056], ["Si", 0.1666, 0.8348, 0.6051], ["Si", 0.001, 0.0047, 0.6035], ["Si", 0.1662, 0.3335, 0.6041], ["Si", 0.3315, 0.6649, 0.6047], ["Si", 0.3312, 0.1625, 0.6068], ["Si", 0.4943, 0.4991, 0.6068], ["Si", 0.6699, 0.8364, 0.6054], ["Si", 0.5065, 0.0013, 0.6061], ["Si", 0.6661, 0.3353, 0.6046], ["Si", 0.8355, 0.6682, 0.6067], ["Si", 0.8344, 0.1709, 0.6041], ["C", 0.1677, 0.6694, 0.5912], ["C", 0.337, 0.9997, 0.5925], ["C", 0.1696, 0.1688, 0.5908], ["C", 0.3322, 0.4997, 0.5907], ["C", 0.501, 0.8326, 0.5921], ["C", 0.4973, 0.3333, 0.5929], ["C", 0.666, 0.6662, 0.5936], ["C", 0.8331, 0.0023, 0.5906], ["C", 0.667, 0.1695, 0.5911], ["C", 0.833, 0.501, 0.5915], ["C", 0.0001, 0.8357, 0.5914], ["C", 0.001, 0.3363, 0.5914], ["Si", 0.1669, 0.6672, 0.5497], ["Si", 0.3342, 0.9998, 0.5502], ["Si", 0.1677, 0.1672, 0.5495], ["Si", 0.3332, 0.4997, 0.5495], ["Si", 0.5, 0.8331, 0.55], ["Si", 0.4989, 0.3332, 0.5504], ["Si", 0.6663, 0.6663, 0.5506], ["Si", 0.833, 0.0002, 0.5494], ["Si", 0.6665, 0.1671, 0.5496], ["Si", 0.8332, 0.5001, 0.5499], ["Si", 0.9998, 0.8334, 0.5498], ["Si", 0.0001, 0.334, 0.5497], ["C", 0.1667, 0.5, 0.5359], ["C", 0.3333, 0.8333, 0.5359], ["C", 0.1667, 1.0, 0.5359], ["C", 0.3333, 0.3333, 0.5359], ["C", 0.5, 0.6667, 0.5359], ["C", 0.5, 0.1667, 0.5359], ["C", 0.6667, 0.5, 0.5359], ["C", 0.8333, 0.8333, 0.5359], ["C", 0.6667, 1.0, 0.5359], ["C", 0.8333, 0.3333, 0.5359], ["C", 0.0, 0.6667, 0.5359], ["C", 0.0, 0.1667, 0.5359], ["Si", 0.1667, 0.5, 0.4941], ["Si", 0.3333, 0.8333, 0.4941], ["Si", 0.1667, 1.0, 0.4941], ["Si", 0.3333, 0.3333, 0.4941], ["Si", 0.5, 0.6667, 0.4941], ["Si", 0.5, 0.1667, 0.4941], ["Si", 0.6667, 0.5, 0.4941], ["Si", 0.8333, 0.8333, 0.4941], ["Si", 0.6667, 1.0, 0.4941], ["Si", 0.8333, 0.3333, 0.4941], ["Si", 0.0, 0.6667, 0.4941], ["Si", 0.0, 0.1667, 0.4941], ["C", 0.1667, 0.6667, 0.4801], ["C", 0.3333, 0.0, 0.4801], ["C", 0.1667, 0.1667, 0.4801], ["C", 0.3333, 0.5, 0.4801], ["C", 0.5, 0.8333, 0.4801], ["C", 0.5, 0.3333, 0.4801], ["C", 0.6667, 0.6667, 0.4801], ["C", 0.8333, 0.0, 0.4801], ["C", 0.6667, 0.1667, 0.4801], ["C", 0.8333, 0.5, 0.4801], ["C", 0.0, 0.8333, 0.4801], ["C", 0.0, 0.3333, 0.4801], ["Si", 0.1667, 0.6667, 0.4384], ["Si", 0.3333, 0.0, 0.4384], ["Si", 0.1667, 0.1667, 0.4384], ["Si", 0.3333, 0.5, 0.4384], ["Si", 0.5, 0.8333, 0.4384], ["Si", 0.5, 0.3333, 0.4384], ["Si", 0.6667, 0.6667, 0.4384], ["Si", 0.8333, 0.0, 0.4384], ["Si", 0.6667, 0.1667, 0.4384], ["Si", 0.8333, 0.5, 0.4384], ["Si", 0.0, 0.8333, 0.4384], ["Si", 0.0, 0.3333, 0.4384], ["C", 1.0, 0.5, 0.4247], ["C", 0.1667, 0.8333, 0.4247], ["C", 0.0, 0.0, 0.4247], ["C", 0.1667, 0.3333, 0.4247], ["C", 0.3333, 0.6667, 0.4247], ["C", 0.3333, 0.1667, 0.4247], ["C", 0.5, 0.5, 0.4247], ["C", 0.6667, 0.8333, 0.4247], ["C", 0.5, 1.0, 0.4247], ["C", 0.6667, 0.3333, 0.4247], ["C", 0.8333, 0.6667, 0.4247], ["C", 0.8333, 0.1667, 0.4247], ["Si", 1.0, 0.5, 0.3828], ["Si", 0.1667, 0.8333, 0.3828], ["Si", 0.0, 0.0, 0.3828], ["Si", 0.1667, 0.3333, 0.3828], ["Si", 0.3333, 0.6667, 0.3828], ["Si", 0.3333, 0.1667, 0.3828], ["Si", 0.5, 0.5, 0.3828], ["Si", 0.6667, 0.8333, 0.3828], ["Si", 0.5, 1.0, 0.3828], ["Si", 0.6667, 0.3333, 0.3828], ["Si", 0.8333, 0.6667, 0.3828], ["Si", 0.8333, 0.1667, 0.3828], ["C", 0.1667, 0.6667, 0.3689], ["C", 0.3333, 0.0, 0.3689], ["C", 0.1667, 0.1667, 0.3689], ["C", 0.3333, 0.5, 0.3689], ["C", 0.5, 0.8333, 0.3689], ["C", 0.5, 0.3333, 0.3689], ["C", 0.6667, 0.6667, 0.3689], ["C", 0.8333, 0.0, 0.3689], ["C", 0.6667, 0.1667, 0.3689], ["C", 0.8333, 0.5, 0.3689], ["C", 0.0, 0.8333, 0.3689], ["C", 0.0, 0.3333, 0.3689], ["H", 0.1667, 0.6667, 0.3453], ["H", 0.3333, 0.0, 0.3453], ["H", 0.1667, 0.1667, 0.3453], ["H", 0.3333, 0.5, 0.3453], ["H", 0.5, 0.8333, 0.3453], ["H", 0.5, 0.3333, 0.3453], ["H", 0.6667, 0.6667, 0.3453], ["H", 0.8333, 0.0, 0.3453], ["H", 0.6667, 0.1667, 0.3453], ["H", 0.8333, 0.5, 0.3453], ["H", 0.0, 0.8333, 0.3453], ["H", 0.0, 0.3333, 0.3453], ["Si", 0.9993, 0.5003, 0.0008], ["Si", 0.169, 0.8322, 0.0004], ["Si", 0.9981, 0.0004, 0.0001], ["Si", 0.1674, 0.3338, 0.9999], ["Si", 0.3296, 0.6619, 0.9999], ["Si", 0.3319, 0.1624, 0.0005], ["Si", 0.4971, 0.4985, 0.9996], ["Si", 0.6693, 0.8326, 0.9997], ["Si", 0.4988, 0.9984, 0.0006], ["Si", 0.6678, 0.3296, 0.0003], ["Si", 0.8313, 0.6634, 0.999], ["Si", 0.8296, 0.1606, 0.0007], ["C", 0.1664, 0.6659, 0.0144], ["C", 0.3329, 0.9978, 0.0146], ["C", 0.1667, 0.1661, 0.0133], ["C", 0.3326, 0.499, 0.0145], ["C", 0.499, 0.8304, 0.0125], ["C", 0.5, 0.3316, 0.0126], ["C", 0.6653, 0.664, 0.0133], ["C", 0.8331, 0.9984, 0.0149], ["C", 0.6655, 0.1635, 0.0146], ["C", 0.832, 0.4979, 0.0138], ["C", 0.0004, 0.8325, 0.0125], ["C", 0.998, 0.3309, 0.0128], ["Si", 0.1668, 0.6667, 0.0558], ["Si", 0.3331, 0.9994, 0.0559], ["Si", 0.1666, 0.1666, 0.0554], ["Si", 0.3333, 0.5001, 0.0557], ["Si", 0.4997, 0.8325, 0.0551], ["Si", 0.5001, 0.3332, 0.0552], ["Si", 0.6662, 0.6661, 0.0552], ["Si", 0.8332, 0.9997, 0.0559], ["Si", 0.6665, 0.166, 0.0559], ["Si", 0.8328, 0.4995, 0.0555], ["Si", 0.0, 0.8332, 0.0551], ["Si", 0.9995, 0.3327, 0.0553], ["C", 0.1667, 0.5, 0.0694], ["C", 0.3333, 0.8333, 0.0694], ["C", 0.1667, 1.0, 0.0694], ["C", 0.3333, 0.3333, 0.0694], ["C", 0.5, 0.6667, 0.0694], ["C", 0.5, 0.1667, 0.0694], ["C", 0.6667, 0.5, 0.0694], ["C", 0.8333, 0.8333, 0.0694], ["C", 0.6667, 1.0, 0.0694], ["C", 0.8333, 0.3333, 0.0694], ["C", 0.0, 0.6667, 0.0694], ["C", 0.0, 0.1667, 0.0694], ["Si", 0.1667, 0.5, 0.1112], ["Si", 0.3333, 0.8333, 0.1112], ["Si", 0.1667, 1.0, 0.1112], ["Si", 0.3333, 0.3333, 0.1112], ["Si", 0.5, 0.6667, 0.1112], ["Si", 0.5, 0.1667, 0.1112], ["Si", 0.6667, 0.5, 0.1112], ["Si", 0.8333, 0.8333, 0.1112], ["Si", 0.6667, 1.0, 0.1112], ["Si", 0.8333, 0.3333, 0.1112], ["Si", 0.0, 0.6667, 0.1112], ["Si", 0.0, 0.1667, 0.1112], ["C", 0.1667, 0.6667, 0.1252], ["C", 0.3333, 0.0, 0.1252], ["C", 0.1667, 0.1667, 0.1252], ["C", 0.3333, 0.5, 0.1252], ["C", 0.5, 0.8333, 0.1252], ["C", 0.5, 0.3333, 0.1252], ["C", 0.6667, 0.6667, 0.1252], ["C", 0.8333, 0.0, 0.1252], ["C", 0.6667, 0.1667, 0.1252], ["C", 0.8333, 0.5, 0.1252], ["C", 0.0, 0.8333, 0.1252], ["C", 0.0, 0.3333, 0.1252], ["Si", 0.1667, 0.6667, 0.1668], ["Si", 0.3333, 0.0, 0.1668], ["Si", 0.1667, 0.1667, 0.1668], ["Si", 0.3333, 0.5, 0.1668], ["Si", 0.5, 0.8333, 0.1668], ["Si", 0.5, 0.3333, 0.1668], ["Si", 0.6667, 0.6667, 0.1668], ["Si", 0.8333, 0.0, 0.1668], ["Si", 0.6667, 0.1667, 0.1668], ["Si", 0.8333, 0.5, 0.1668], ["Si", 0.0, 0.8333, 0.1668], ["Si", 0.0, 0.3333, 0.1668], ["C", 1.0, 0.5, 0.1806], ["C", 0.1667, 0.8333, 0.1806], ["C", 0.0, 0.0, 0.1806], ["C", 0.1667, 0.3333, 0.1806], ["C", 0.3333, 0.6667, 0.1806], ["C", 0.3333, 0.1667, 0.1806], ["C", 0.5, 0.5, 0.1806], ["C", 0.6667, 0.8333, 0.1806], ["C", 0.5, 1.0, 0.1806], ["C", 0.6667, 0.3333, 0.1806], ["C", 0.8333, 0.6667, 0.1806], ["C", 0.8333, 0.1667, 0.1806], ["Si", 1.0, 0.5, 0.2224], ["Si", 0.1667, 0.8333, 0.2224], ["Si", 0.0, 0.0, 0.2224], ["Si", 0.1667, 0.3333, 0.2224], ["Si", 0.3333, 0.6667, 0.2224], ["Si", 0.3333, 0.1667, 0.2224], ["Si", 0.5, 0.5, 0.2224], ["Si", 0.6667, 0.8333, 0.2224], ["Si", 0.5, 1.0, 0.2224], ["Si", 0.6667, 0.3333, 0.2224], ["Si", 0.8333, 0.6667, 0.2224], ["Si", 0.8333, 0.1667, 0.2224], ["C", 0.1667, 0.6667, 0.2364], ["C", 0.3333, 0.0, 0.2364], ["C", 0.1667, 0.1667, 0.2364], ["C", 0.3333, 0.5, 0.2364], ["C", 0.5, 0.8333, 0.2364], ["C", 0.5, 0.3333, 0.2364], ["C", 0.6667, 0.6667, 0.2364], ["C", 0.8333, 0.0, 0.2364], ["C", 0.6667, 0.1667, 0.2364], ["C", 0.8333, 0.5, 0.2364], ["C", 0.0, 0.8333, 0.2364], ["C", 0.0, 0.3333, 0.2364], ["H", 0.1667, 0.6667, 0.26], ["H", 0.3333, 0.0, 0.26], ["H", 0.1667, 0.1667, 0.26], ["H", 0.3333, 0.5, 0.26], ["H", 0.5, 0.8333, 0.26], ["H", 0.5, 0.3333, 0.26], ["H", 0.6667, 0.6667, 0.26], ["H", 0.8333, 0.0, 0.26], ["H", 0.6667, 0.1667, 0.26], ["H", 0.8333, 0.5, 0.26], ["H", 0.0, 0.8333, 0.26], ["H", 0.0, 0.3333, 0.26], ["Ta", 0.5093, 0.6862, 0.8255], ["O", 0.0061, 0.0286, 0.6391], ["O", 0.1293, 0.3056, 0.8666], ["O", 0.156, 0.8331, 0.6417], ["O", 0.4665, 0.655, 0.916], ["Ta", 0.6795, 0.3408, 0.682], ["O", 0.6626, 0.9791, 0.9175], ["O", 0.8285, 0.6558, 0.9638], ["O", 0.8266, 0.2637, 0.7892], ["Ta", 0.2123, 0.385, 0.7835], ["O", 0.6755, 0.3103, 0.9641], ["O", 0.2293, 0.5909, 0.6945], ["O", 0.6668, 0.1675, 0.6942], ["O", 0.0182, 0.6827, 0.9164], ["Ta", 0.6972, 0.0109, 0.6658], ["O", 0.4995, 0.1319, 0.9162], ["O", 0.0379, 0.2168, 0.7665], ["O", 0.6372, 0.3641, 0.8497], ["O", 0.5427, 0.3645, 0.7053], ["O", 0.3212, 0.1867, 0.859], ["O", 0.373, 0.5754, 0.7974], ["O", 0.05, 0.4994, 0.7429], ["O", 0.657, 0.3322, 0.6415], ["Ta", 0.3218, 0.504, 0.6681], ["O", 0.5801, 0.1268, 0.8141], ["O", 0.8082, 0.1393, 0.9641], ["O", 0.8247, 0.176, 0.8584], ["O", 0.0086, 0.5209, 0.6409], ["O", 0.3071, 0.6429, 0.9634], ["Ta", 0.6498, 0.029, 0.8365], ["Ta", 0.8569, 0.7275, 0.774], ["Ta", 0.3227, 0.0088, 0.9357], ["O", 0.1807, 0.3477, 0.964], ["Ta", 0.485, 0.9827, 0.7196], ["O", 0.2998, 0.325, 0.9111], ["Ta", 0.8003, 0.5122, 0.8675], ["O", 0.9921, 0.7142, 0.7519], ["O", 0.1672, 0.3343, 0.641], ["Al", 0.9801, 0.645, 0.6612], ["O", 0.2688, 0.2924, 0.8097], ["Al", 0.8517, 0.6727, 0.9266], ["O", 0.3157, 0.1392, 0.6426], ["Al", 0.2382, 0.9852, 0.6666], ["O", 0.5245, 0.9815, 0.868], ["O", 0.8629, 0.5688, 0.7991], ["Ta", 0.8381, 0.9736, 0.9355], ["O", 0.0917, 0.4595, 0.7981], ["Ta", 0.9339, 0.4641, 0.7774], ["O", 0.6715, 0.0573, 0.7546], ["Ta", 0.486, 0.8172, 0.8946], ["Ta", 0.4514, 0.3238, 0.8307], ["O", 0.8867, 0.083, 0.6888], ["O", 0.6943, 0.7184, 0.81], ["O", 0.8236, 0.0209, 0.8122], ["O", 0.5345, 0.8646, 0.8115], ["Ta", 0.3301, 0.4738, 0.9362], ["Ta", 0.072, 0.151, 0.6729], ["O", 0.0118, 0.5208, 0.9647], ["Ta", 0.1671, 0.161, 0.884], ["O", 0.5394, 0.0054, 0.642], ["O", 0.855, 0.4951, 0.6882], ["Ta", 0.8435, 0.0677, 0.7714], ["Ta", 0.6709, 0.1696, 0.9377], ["O", 0.4971, 0.0108, 0.9642], ["O", 0.6714, 0.6102, 0.7505], ["O", 0.4814, 0.5914, 0.6986], ["O", 0.1926, 0.8346, 0.9633], ["O", 0.4764, 0.4932, 0.9635], ["O", 0.6854, 0.8562, 0.8571], ["O", 0.8567, 0.7008, 0.8558], ["O", 0.9689, 0.8654, 0.8047], ["O", 0.3284, 0.8124, 0.7377], ["O", 0.8412, 0.8264, 0.9154], ["O", 0.1353, 0.0364, 0.6894], ["O", 0.7383, 0.5197, 0.9046], ["O", 0.9861, 0.0089, 0.964], ["O", 0.015, 0.0086, 0.8607], ["O", 0.8308, 0.171, 0.6403], ["O", 0.9756, 0.1426, 0.9093], ["O", 0.4652, 0.4918, 0.643], ["Ta", 0.6205, 0.2178, 0.7746], ["O", 0.8498, 0.6688, 0.6423], ["O", 0.8442, 0.9036, 0.7588], ["Ta", 0.8599, 0.866, 0.8379], ["O", 0.3265, 0.6445, 0.6407], ["O", 0.4075, 0.6979, 0.8612], ["O", 0.2199, 0.3309, 0.692], ["O", 0.3261, 0.139, 0.9643], ["Ta", 0.1542, 0.6704, 0.7197], ["Ta", 0.9656, 0.3037, 0.8835], ["O", 0.3707, 0.9894, 0.6907], ["O", 0.6849, 0.8604, 0.642], ["O", 0.692, 0.8465, 0.9642], ["Ta", 0.1454, 0.6414, 0.9359], ["O", 0.7527, 0.382, 0.7527], ["O", 0.5271, 0.3173, 0.7927], ["O", 0.951, 0.4673, 0.868], ["O", 0.4749, 0.1208, 0.7465], ["O", 0.3283, 0.8235, 0.9156], ["O", 0.338, 0.4127, 0.7504], ["Ta", 0.5092, 0.4922, 0.7281], ["O", 0.488, 0.5002, 0.8432], ["O", 0.8253, 0.2895, 0.9139], ["O", 0.1567, 0.4941, 0.9149], ["O", 0.5819, 0.8997, 0.6994], ["O", 0.0815, 0.7465, 0.6928], ["O", 0.1942, 0.0268, 0.9109]]}, "definitions": "The barrier for holes is the channel's valence edge less the insulator's, and that for electrons is the insulator's conduction edge less the channel's. By our own rule, the glass's valence edge passes over one filled level for every 20 anions, which in oxides usually puts it 0.2 to 0.7 eV under the highest, and with nitrogen can put it further. Its conduction edge passes over up to as many empty levels that are spread over fewer than ten atoms.", "notes_on_the_results": {"known_limit": "Against 12 measured cases on GaN and SiC, ten of this method's conduction edges were within about 0.8 eV, as often high as low. MgO's was about 3 eV too low, and that of an oxide of Al and Ti 1.5 eV too high. So a change in the barrier for electrons between insulators was no better than predicting none. "}, "run_times": ["r²SCAN and HSE06 on the channel's crystal (8 atoms): 8 s on 16 vCPUs (Intel Xeon).", "melt, quench and vibrations of the glass with PET-MAD, 6 runs (102 atoms): 797 to 1,451 s each on 4 vCPUs (AMD EPYC, Intel Xeon).", "r²SCAN relaxation of the glass in the DFT code, 6 runs (102 atoms): 92 to 294 s each on 16 vCPUs (AMD EPYC).", "levels of the glass in the DFT code, once with HSE06 and twice with dielectric-dependent PBE0, 6 runs (102 atoms): 207 to 438 s each on 16 vCPUs (AMD EPYC, Intel Xeon).", "melt and quench of the insulator on the channel with PET-MAD, 10 runs (275 atoms): 552 to 1,570 s each on 16 vCPUs (AMD EPYC, Intel Xeon).", "r²SCAN relaxation of the stack in the DFT code, 10 runs (371 atoms): 209 to 370 s each on 16 vCPUs (AMD EPYC, Intel Xeon)."]}